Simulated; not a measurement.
{"formula": "MgGe2Se3", "space_group": "Immm", "property": "large polarons", "method": {"name": "r²SCAN, by Fröhlich's model and Feynman's solution of it, from the band masses, the Born charges and the vibrations at Γ", "program": "dft", "known_error": "In our tests on six simple semiconductors and halides, the electrons' coupling lay within 20% of the value that follows from measurements in five (listed by Devreese, arXiv:cond-mat/0004497) and was half of it in CuCl (whose measured phonon we took from memory), and holes, edges of d or f bands and compounds of Pb, Bi or Po weren't tested."}, "caution": "Some of these results are doubtful; see the notes after them.", "structure": {"cell": {"a": 3.962, "b": 5.588, "c": 11.849}, "sites": [["Mg", "2a", 0, 0, 0], ["Ge", "4i", 0, 0, 0.335], ["Se", "2d", 0.5, 0, 0.5], ["Se", "4j", 0.5, 0, 0.1613]], "relaxed_in": "r²SCAN", "starting_structure": "a calculated one from the Alexandria database"}, "values": {"electron_frohlich_coupling": null, "electron_polaron_binding_meV": null, "electron_polaron_mass_m_e": null, "hole_frohlich_coupling": null, "hole_polaron_binding_meV": null, "hole_polaron_mass_m_e": null, "mean_longitudinal_polar_phonon_meV": null}, "ground_state": {"method": "r²SCAN", "program": "dft", "energy_above_hull_meV_per_atom": 106, "magnetic_order": "none"}, "notes_on_the_results": {"notes": ["A vibration at Γ is imaginary, at 101i cm⁻¹, so the crystal would distort. That vibration's kinetic energy is 55% Ge and 45% Se. The model can't be solved with that vibration. ε∞, which doesn't depend on the vibrations, is 21.80.", "The remaining notes are on the crystal's structure and ground state.", "At its size, the gap in r²SCAN is typically 20 to 40% too narrow, by our tests, and can be under half the real one."]}, "run_times": {"this_property": ["r²SCAN DFPT Γ-point phonons, permittivity and Born charges with their ground state (6 atoms, 200 k-points, 1,350-point k-mesh for the density and further k-points of its own for the field's response): 58 s on 16 vCPUs (Intel Xeon).", "r²SCAN single point with band energies, 6 runs (6 atoms, 200 k-points): from 7 s (bands at 1 k-point) to 13 s (bands at 98 k-points) on 4 vCPUs (Intel Xeon), summing to 64 s.", "Together these used 20 vCPU-minutes."]}}